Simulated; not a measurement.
{"formula": "Hg3Se2Br2", "space_group": "C2/m", "property": "relaxed structure and ground state", "method": {"name": "r²SCAN-L", "program": "VASP 6.6.1", "in_general": "The crystal is relaxed with density functional theory in VASP, a plane-wave PAW code, using r²SCAN-L, a meta-GGA functional that takes the density's Laplacian in place of the orbitals' kinetic energy, with spin. DFT starts from a learned potential's guess (PET-MAD or PET-OMat) where that lies near the starting structure, and from the starting structure too where the guess goes far. A few collinear magnetic orders are tried wherever a moment survives, and the relaxation keeps the starting symmetry unless such an order lowers it. All this is at 0 K, for perfectly ordered crystals, without zero-point energy, spin–orbit coupling, a Hubbard U or long-range dispersion forces. VASP gives the energies, forces and stresses, and our own optimiser moves the atoms and the cell, with the stress corrected for the finite cutoff. With moments it converges badly in VASP at these settings. In our tests on 16 small magnets a tenth of its runs failed, and only four crystals had a result after four or more hours on 16 CPUs. Four elements that it doesn't take here converged in it to energies that seem too low by over 0.1 eV per atom, and a compound could do the same.", "caveats": ["In our tests this functional took one or more elements, which it isn't run on, to energies that seem too low by over 0.1 eV per atom. A compound could do the same."]}, "values": {"volume_Å3_per_atom": 30.43, "density_g_per_cm3": 7.17, "formation_energy_eV_per_atom": -0.411, "band_gap_eV": 1.58, "least_direct_gap_eV": 1.68, "magnetic_order": "none"}, "structure": {"cell": {"a": 17.901, "b": 9.545, "c": 9.974, "beta": 90.69}, "sites": [["Hg", "4e", 0.25, 0.25, 0], ["Hg", "4g", 0, 0.2352, 0], ["Hg", "4i", 0.2294, 0, 0.2848], ["Hg", "4i", 0.4743, 0, 0.73], ["Hg", "8j", 0.1225, 0.2247, 0.7039], ["Se", "8j", 0.019, 0.2345, 0.2538], ["Se", "8j", 0.2354, 0.2647, 0.2543], ["Br", "4i", 0.1198, 0, 0.5074], ["Br", "4i", 0.127, 0, 0.9757], ["Br", "4i", 0.3786, 0, 0.4707], ["Br", "4i", 0.3766, 0, 0.0209]], "relaxed_in": "r²SCAN-L", "starting_structure": "a measured one from the Crystallography Open Database", "before_relaxation": {"space_group": "C2/m", "cell": {"a": 17.529, "b": 9.408, "c": 9.775, "beta": 90.49}, "sites": [["Hg", "4e", 0.25, 0.25, 0], ["Hg", "4g", 0, 0.2354, 0], ["Hg", "4i", 0.227, 0, 0.2855], ["Hg", "4i", 0.4751, 0, 0.7295], ["Hg", "8j", 0.124, 0.2236, 0.7012], ["Se", "8j", 0.0182, 0.2355, 0.2549], ["Se", "8j", 0.2347, 0.264, 0.254], ["Br", "4i", 0.1176, 0, 0.51], ["Br", "4i", 0.1259, 0, 0.9776], ["Br", "4i", 0.3757, 0, 0.4783], ["Br", "4i", 0.3769, 0, 0.025]]}}, "measured": ["Measured at an unlisted temperature: a = 17.529 Å, b = 9.408 Å, c = 9.775 Å and β = 90.49° (Journal of Alloys and Compounds 365, 121, 2004; COD 1532891). The relaxed volume is 5.7% larger. In the measured cell, the relaxed fractional coordinates put every atom within 0.09 Å of its measured place."], "notes_on_the_results": {"notes": ["Relaxed Hg₃Se₂Br₂: space group C2/m, 28 atoms in the primitive cell, 30.43 Å³ per atom, 7.17 g/cm³", "Neighbours: Hg1, Hg2 and Hg4 have 2 Se at 2.54 to 2.56 Å (171 to 180° apart) and 4 Br at 3.09 to 3.62 Å. Hg3 and Hg5 have 2 Se at 2.55 to 2.58 Å (161 to 165° apart), 4 Br at 2.91 to 3.80 Å and 4 Hg at 3.70 to 3.74 Å. Se1 and Se2 have 3 Hg at 2.54 to 2.58 Å. Br1 has 3 Hg (2 at 2.91 and 1 at 2.98 Å). Br2 has 7 Hg at 3.21 to 3.57 Å. Br3 has 5 Hg at 3.09 to 3.33 Å. Br4 has 9 Hg at 3.30 to 3.80 Å.", "Formation energy: −0.411 eV per atom, from fcc Hg (space group Fm-3m, not its usual form), trigonal Se (space group P3_121) and solid Br₂ (space group Cmce).", "Magnetism: no moments survive from a start with parallel spins.", "Band gap (r²SCAN-L): 1.58 eV, indirect, from the zone-boundary point k = (1, 0, 0) to Γ. The least direct gap is 1.68 eV, at Γ. Here k is in the reciprocal axes of the conventional cell."]}, "run_times": {"this_calculation": ["VASP, r²SCAN-L single point (28 atoms, 6 k-points, spin-polarised, light settings): 6.6 min on 16 vCPUs (AMD EPYC).", "The learned potential PET-OMat, finite-difference Hessian to precondition DFT's relaxation, 2 runs (28 atoms): 12 to 14 s each on 4 vCPUs (AMD EPYC).", "VASP, r²SCAN-L relaxation (28 atoms, 6 k-points, 5 steps): 22 min on 16 vCPUs (AMD EPYC).", "VASP, r²SCAN-L relaxation (28 atoms, 36 k-points, 3 steps): 30 min on 32 vCPUs (AMD EPYC).", "VASP, r²SCAN-L single point with band energies (28 atoms, 18 k-points, bands at 60 k-points): 27 min on 16 vCPUs (AMD EPYC).", "Together these used 31 vCPU-hours."]}}